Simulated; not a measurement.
{"film": "Ru", "face": "Ru(10-15)", "precursor": "Ru(Me-amd)2(CO)2", "co_reactants": ["SiH4"], "abbreviations": {"HMe-amd": "N,N'-dimethylacetamidine, C4H10N2", "Me-amd": "N,N'-dimethylacetamidinate, C4H9N2"}, "about": "A calculated cycle of thermal atomic layer deposition (ALD), in growth on one face of the film itself, so it says nothing of nucleation on another material. Its values are calculated, and use a measurement only where they say so. The precursor and the process may never have been tried, and volatility wasn't calculated. * marks an adsorbed species, (g) a gas and (s) a solid. Formulas show which atoms are joined, and no multiple bonds.", "caveat": "In rev-vdW-DF2's tests of this slab with Cl, CO and an adatom, a finer k-mesh than the energies' moved an energy of adsorption by up to 0.01 eV (0.6%), a wider cell (where the site was the same) by 0.01 eV (0.6%), and more held layers by 0.13 eV (7.0%), where the percentages are of those energies' mean size.", "series": ["Thermal ALD on Ru(10-15) with SiH4, in which the metal's precursor changes", "Thermal ALD on Ru(10-15) from Ru(Me-amd)2(CO)2, in which the co-reactant changes", "Thermal ALD from Ru(Me-amd)2(CO)2 and SiH4, in which the film or its face changes"], "conditions": "Ru(Me-amd)2(CO)2 at 10 Pa for 2 s, then SiH4 at 100 Pa for 10 s, each followed by 5 s in vacuum.", "method": {"slab": "The slab was cut from the crystal at rev-vdW-DF2's lattice (a = 2.711, c = 4.276 Å), and is 7.2 Å thick, with its lowest 50% of atoms held. It has narrow (0001) terraces, between steps of both close-packed sorts.", "dft": "Plane-wave PAW DFT in our DFT code. Each adsorbed fragment and each step was calculated alone on a slab about 11 to 14 Å wide. Learned potentials proposed poses and paths, and rev-vdW-DF2 gave the structures and the adsorbates' harmonic vibrations. r²SCAN+rVV10, optB88-vdW and RPBE are single points on those. optB88-vdW is close kin to rev-vdW-DF2, so their agreement shows little. RPBE has no dispersion, and can leave a molecule unbound on those structures, which acts as a false barrier to its landing, so its kinetics means little for bulky precursors.", "network": "The steps were listed by rule: the loss of each ligand, the scissions of small fragments, chosen transfers of H and of ligands, and the ways to volatile products. A step outside that list may be faster. A metal complex or silane that any of our cycles doses is taken only in the pose in which it lands, even where a step makes it on the face. Some have a form that is lower by 0.2 to about 2 eV, so such a step can be far too slow. A larger ligand breaks down only by the one or two routes that a rough search with the learned potential PET-MAD found easiest, and takes H in one order. That choice matters: for one Ru precursor, adding other cycles' carbon fragments cut the growth 7 to 600 times, and the precursor's own deposition thousands of times.", "rates": "Harmonic transition-state theory, on the adsorbates' own modes less a saddle's lowest, with those under 50 cm⁻¹ raised to that, and ideal gases with their full entropy. There's no tunnelling, and equivalent paths count once. Diffusion and a molecule's landing in its adsorbed state are assumed to have no barrier. An atom joins or leaves a solid, with no barrier, as a bare adatom. On a flat face a lone one usually lies well above the solid, so the last ligand may leave more easily at a real step or island. A metal atom can also do so with one of the face's O, as at a kink, and in a further run with one halogen. Either can give etching, which may or may not be real. Where DFT's layers of a compound film's own elements, or of Al or Zn, gather into islands, atoms also pass straight between those and the solids, which can speed etching as well as growth, though a step's values are a lone adatom's. Other atoms first have to leave theirs.", "simulation": "Our own mean-field rate equations, with 15 sites a nm² and nothing fitted to measurements, ran from the clean face for up to 100 cycles. Residues can go on building up for thousands, so even a growth that isn't marked as still changing may later fall, or stop. By-products never return, one with a metal, Si or B but no C or H leaves no faster than its vapour pressure in that functional allows (where it isn't also a reactant, and the calculated solids and 100 Pa of O2 can make it up; RPBE's is often many powers of ten above the others', and can give false etching), and the face keeps its structure. In a cycle, residues stay on top and block the face, and a solid that their chemical potentials favour is only noted. The precursor was also run by itself, on the steps that all its cycles on this face share, and once more with its metal's carbides, nitrides, oxides and phosphides free to grow and one atomic layer of the film within reach. Any carbon of its own can also become graphite, with no barrier, in a third such run, and in no other. In those three its own O, and its N except on a nitride, are crowded as its other fragments are. No other solid has a surface of its own, so the model can miss the growth of an oxide that ends a real window. The cycles ended sooner only where they repeated exactly, or were very slow to integrate. Any others are marked as still changing if their deposit varied by over 5% plus 0.005 atoms a nm² in the last 30, unless they swing. A swing's mean can depend on the time steps. Si or B that nothing takes up stays adsorbed, so its dose limits itself by assumption. Bare foreign adatoms that are under 1e-20 a site name no solid, unless the face also holds islands of them, or bare carbon chains.", "crowding": "A fragment's binding weakens as in DFT's layers of it, or of one with the same two or more atoms other than H, and steeply beyond the densest, which a small cell can make too sharp for a large ligand. Any other, and NH3, is raised by the layer's spreading pressure times its van der Waals footprint, and if it's volatile by at most its binding. Any attraction in DFT's layers is left out, unless single atoms gather into islands. A gas with a calculated vapour pressure counts as volatile above 1e-4 Pa, a sharp switch that can itself start or stop the growth. Only this cycle's own layers lend their curves, so another cycle on this face may crowd the same fragment differently. A molecule that may lie on top of the layer takes almost no room, so one that evaporates slowly can pile up past a layer. A metal complex's saddle is raised as its reactants are, and any other by the mean of its two sides. There are no hydrogen bonds between unlike species, so NH3 and H2O are hindered too much. In 5678 of our rev-vdW-DF2 calculations of a fragment or a saddle in a layer of another, made after this rule was chosen, the mean rise was 0.52 eV, and 0.80 eV by this rule, whose mean error was 0.50 eV (77% of the rises' mean size). 40% of those layers were of O, CO, Cl or F, and 75% on pure metals. A full layer can jam, since a step's products need their whole size in it, which can give a false lack of growth. Growth can be very sensitive to those sizes: making one residue 7% smaller cut one cycle's a hundredfold, and giving fragments that differ only in H their own sizes, in place of one, moved some onsets by over 200 K, in several functionals alike. The model also assumes that H crowds only H, that bare metal atoms crowd only each other, that a co-reactant's own O, N, halogen, Si, B, Al or Zn species crowd only each other (but for O beside a halide or oxide precursor), and that all the rest crowd each other. In DFT's layers those groups do crowd each other. The assumption stands in for a real layer's defects and for reactions on top of it, so the groups' amounts can add up to more than a real face holds. One further run has a single group. Where a layer was calculated in two cells, and its lone fragment binds more strongly in the wider one than in the narrower, that gain is left out, as is any smaller repulsion."}, "checks_against_measurements": ["This model missed our pass mark against published processes (70% of each outcome right, and temperatures within 50 K, better than guessing their median and 75% in order). So did an earlier version, whose cases guided its changes. It ran at its own doses, on flat faces, and is fitted to no case, but wasn't built blind to any. Growth counted, self-limited or not, at any temperature that the paper tried, unless one foreign solid stayed favoured. The figures are rev-vdW-DF2's. Its new cases are too few for a pass. Of 6 processes that grew the metal, it grew it in 3, but all of those are just old cases with one more dose. In 6 that grew an oxide or a nitride, it grew no metal, but nothing else either. For 7 precursors, its temperatures of decomposition were a mean 219 K from the published ones (42% of the absolute temperature; +162 K with its sign), or 120 K (23%; +40 K) if their carbon can become graphite, against 85 K for guessing their median. Many of the published ones are only upper bounds, and one is disputed. On the old cases, which are no test of the changes, it grew the metal in 19 of the 24 that did (RPBE in 4, and rev-vdW-DF2 in 2 if every adsorbate crowds every other), and wrongly in 3 of the 11 that didn't. It was off by 78 K (16%; +58 K) in 18 lowest reported temperatures of growth, against 47 K for guessing, and by 267 K (50%; +255 K) in 8 of decomposition, or 126 K (24%; +37 K) with graphite, against 86 K. Temperatures outside 50 to 650 °C count as those ends, and without graphite 9 of the 15 precursors didn't decompose below 650 °C. Most of the processes that grew the metal burn the ligands of Ru, Rh or Ir, and none confirms the model's growth from a chloride, or of a silicide or an aluminide.", "Against the tabulated enthalpies of 26 whole reactions of 12 precursors (halides, carbonyls and RuO₄), for each molecule of precursor, the mean absolute error was 1.57 eV (47% of the mean size) in rev-vdW-DF2, 1.59 (47%) in r²SCAN+rVV10, 1.94 (57%) in optB88-vdW and 1.76 (52%) in RPBE. Every one was too far uphill in every method, so the methods' spread doesn't show this error. VASP repeated three of them in all but RPBE, and was a further 0.05 to 0.36 eV uphill (2% to 13% of the error). In rev-vdW-DF2, 93 differences between them of over 0.3 eV (5.1 on average) were 15% off, and 95% had the right sign. So rev-vdW-DF2 missed our pass mark (0.5 eV and 15%). For 3 that burn two precursors' ligands, the mean absolute error was 5.53 eV (8.9% of the mean size) in rev-vdW-DF2, 4.46 (7.1%) in r²SCAN+rVV10, 5.67 (9.1%) in optB88-vdW and 4.88 (7.8%) in RPBE. So rev-vdW-DF2 missed our pass mark (the same).", "Against 15 barriers of small molecules on Ru, Rh, Ir and NiAl, derived from measurements (three are those of functionals that match molecular beams, one of them RPBE), the mean absolute error was 0.41 eV (46% of the mean size) in rev-vdW-DF2, 0.50 (55%) in r²SCAN+rVV10, 0.35 (39%) in optB88-vdW and 0.16 (18%) in RPBE. On average rev-vdW-DF2 put the 7 from the gas 0.56 eV (77%) too low, the 5 splittings on the surface 0.29 eV (31%) too low and the 3 recombinations 0.28 eV (22%) too high. In rev-vdW-DF2, 29 differences between them of over 0.2 eV (0.87 on average) were 58% off, and 86% had the right sign. So rev-vdW-DF2 missed our pass mark (0.2 eV and 25%, with differences under 50% off and 85% right in sign). RPBE met it. Trends between faces are barely tested. No measured case had a halogen, a precursor or a large ligand, or was on Mo or a silicide.", "Against 9 binding energies of H, O and small molecules on Ru, Rh and Ir, derived from measurements, the mean absolute error was 0.33 eV (29% of the mean size) in rev-vdW-DF2, 0.49 (43%) in r²SCAN+rVV10, 0.33 (29%) in optB88-vdW and 0.29 (25%) in RPBE. In rev-vdW-DF2, all of them were too strong. RPBE's error is mostly that of NH₃ and two alkanes, which it binds too weakly or not at all. In rev-vdW-DF2, 7 differences between them of over 0.2 eV (0.61 on average) were 25% off, and 100% had the right sign. So rev-vdW-DF2 missed our pass mark (0.2 eV and 25%, with differences under 50% off and 85% right in sign). Trends between faces are barely tested. No measured case had a halogen, a precursor or a large ligand, or was on Mo or a compound."], "this_network": {"fragments": 87, "steps": {"with a saddle": 134, "with no saddle on their lowest proposed path": 2, "with an estimated top": 1, "dropped, since a fragment of theirs falls apart by itself": 1}, "layers": 20}, "how_steps_are_given": "Each functional's list is the reaction energy and the barrier (electronic, in eV), and log10 of the rate constant per second at 200, 300 and 400 °C. All are for the bare face, and count from reactants that lie apart, so crowding changes them. A rate is the constant times each reactant's coverage, and a landing's is for one site at its dose's pressure. The bonds and the prefactor are rev-vdW-DF2's, and the prefactor goes with the electronic barrier at 300 °C. The lists of fastest steps rank only scissions, chosen transfers and desorption, and not additions or most other reverse steps, which may be faster.", "cycle": {"simulation": "rev-vdW-DF2's at 125 °C", "outcome": "unlimited growth, with solid Si3N4 favoured", "its last cycle's balance for each Ru atom, to two figures, without traces but with side reactions, which an endless supply of gas can make huge": "Ru(Me-amd)2(CO)2(g) → Ru(s) + 1.9 CH3NC(CH3)NCH2(g) + 0.18 HCN(g) + 2 CO(g) + 1.2 H2(g)", "doubt": "For its gases to leave at 125 °C, the model's crowding has to weaken their binding: CH3NC(CH3)NCH2's by at least 2.1 eV. On a real face they may stay, or react in another way.", "route": "One closed route along that cycle's net flows, for one unit of Ru. Others run beside it, so its net reaction needn't be the balance. On balance this route takes up no SiH4.", "net": {"reaction": "Ru(Me-amd)2(CO)2(g) → Ru(s) + 2 CH3NC(CH3)NCH2(g) + 2 CO(g) + H2(g)", "electronic energy, and free energy at 200, 300 and 400 °C with each gas at 1 bar, in eV": {"rev-vdW-DF2": [4.64, 1.37, 0.79, 0.21], "r²SCAN+rVV10": [5.06, 1.79, 1.21, 0.63], "optB88-vdW": [4.64, 1.37, 0.79, 0.21], "RPBE": [3.76, 0.49, -0.09, -0.67]}, "agreement": "The functionals disagree on the sign at 300 °C, where they differ by up to 1.30 eV, or 181% of its mean size.", "by_other_methods": {"about": "Enthalpy at 298 K, partly from measurement. The gases and the solid's free atoms are in each method, in Gaussians, with rev-vdW-DF2's vibrations. The atoms condense by their elements' measured enthalpies of sublimation (CRC Handbook, 2000), and a compound forms from its elements in rev-vdW-DF2. It has no spin–orbit coupling, whose lowering of a heavy atom would put deposition further downhill. No rate or simulation uses it. Against the tabulated enthalpies of 12 reductions of gaseous halides and oxides by H₂, the mean absolute error was 0.46 eV (20% of the mean size) in ωB97M-V, 0.55 (23%) in ωB97M(2) and 0.35 (15%) in CCSD(T). So ωB97M-V missed our pass mark (0.5 eV and 15%). On the 26 reactions by which the slabs' methods were checked, the mean absolute error was 0.72 eV (21% of the mean size) in ωB97M-V, 0.85 (25%) in ωB97M(2) and 0.32 (9.4%) in CCSD(T). On the 3 that burn ligands, the mean absolute error was 1.68 eV (2.7% of the mean size) in ωB97M-V, 1.68 (2.7%) in ωB97M(2) and 0.32 (2.1%) in CCSD(T) (on the 1 that gave a value). No scored case had Rh or Ir.", "enthalpy_at_25_°C_eV": {"CCSD(T)": 3.5, "ωB97M-V": 3.1, "ωB97M(2)": 3.92}}}, "doses": [{"dose": "Ru(Me-amd)2(CO)2", "sum": "Ru(Me-amd)2(CO)2(g) → Ru(s) + 2 CH3NC(CH3)NCH2(g) + 2 CO(g) + H2(g)", "steps": [{"step": "Ru(Me-amd)2(CO)2(g) → Ru(Me-amd)2(CO)2*", "rev-vdW-DF2": [-5.67, 0.0, 3.6, 3.6, 3.6], "r²SCAN+rVV10": [-6.44, 0.0, 3.6, 3.6, 3.6], "optB88-vdW": [-5.54, 0.0, 3.6, 3.6, 3.6], "RPBE": [-1.88, 0.0, 3.6, 3.6, 3.6]}, {"step": "Ru(Me-amd)2(CO)2* → Ru(Me-amd)(CO)2* + Me-amd*", "rev-vdW-DF2": [-1.55, 0.14, 11.5, 11.8, 12.0], "r²SCAN+rVV10": [-1.64, 0.12, 11.8, 12.0, 12.2], "optB88-vdW": [-1.56, 0.08, 12.2, 12.4, 12.5], "RPBE": [-2.07, 0.04, 12.5, 12.6, 12.7], "bonds_at_the_saddle": "Ru–N 2.56 Å", "log10_prefactor": 13.0}, {"step": "Ru(Me-amd)(CO)2* → Ru(CO)2* + Me-amd*", "rev-vdW-DF2": [-0.21, 0.22, 10.8, 11.2, 11.5], "r²SCAN+rVV10": [-0.23, 0.24, 10.6, 11.1, 11.4], "optB88-vdW": [-0.19, 0.16, 11.5, 11.8, 12.0], "RPBE": [-0.59, 0.0, 13.0, 13.1, 13.1], "bonds_at_the_saddle": "Ru–N 2.76 Å", "log10_prefactor": 13.2}, {"step": "Me-amd* → CH3NC(CH3)NCH2* + H*", "times": "2", "rev-vdW-DF2": [-0.16, 0.67, 7.3, 8.3, 9.0], "r²SCAN+rVV10": [-0.19, 0.7, 7.0, 8.1, 8.8], "optB88-vdW": [-0.1, 0.77, 6.3, 7.5, 8.3], "RPBE": [-0.09, 0.85, 5.5, 6.8, 7.7], "bonds_at_the_saddle": "C–H 1.54 Å", "log10_prefactor": 14.2}, {"step": "CH3NC(CH3)NCH2* → CH3NC(CH3)NCH2(g)", "times": "2", "rev-vdW-DF2": [3.74, 3.74, -20.5, -13.6, -8.9], "r²SCAN+rVV10": [4.12, 4.12, -24.5, -17.0, -11.7], "optB88-vdW": [3.71, 3.71, -20.1, -13.4, -8.6], "RPBE": [2.32, 2.32, -5.3, -1.1, 1.8], "log10_prefactor": 19.2}, {"step": "Ru(CO)2* → Ru(CO)* + CO*", "rev-vdW-DF2": [-0.23, 0.05, 11.8, 12.0, 12.0], "r²SCAN+rVV10": [-0.3, 0.03, 12.1, 12.2, 12.2], "optB88-vdW": [-0.16, 0.02, 12.1, 12.2, 12.2], "RPBE": [0.05, 0.05, 11.8, 11.9, 12.0], "bonds_at_the_saddle": "Ru–C 2.24 Å", "log10_prefactor": 12.4}, {"step": "Ru(CO)* → Ru* + CO*", "rev-vdW-DF2": [-0.05, 0.19, 10.5, 10.8, 11.1], "r²SCAN+rVV10": [-0.1, 0.19, 10.5, 10.8, 11.1], "optB88-vdW": [-0.01, 0.19, 10.5, 10.9, 11.1], "RPBE": [0.27, 0.27, 9.6, 10.1, 10.5], "bonds_at_the_saddle": "Ru–O 2.94 Å", "log10_prefactor": 12.5}, {"step": "CO* → CO(g)", "times": "2", "rev-vdW-DF2": [2.17, 2.17, -6.0, -2.1, 0.7], "r²SCAN+rVV10": [2.4, 2.4, -8.5, -4.1, -1.1], "optB88-vdW": [2.03, 2.03, -4.6, -0.9, 1.7], "RPBE": [1.42, 1.42, 2.0, 4.5, 6.3], "log10_prefactor": 17.0}, {"step": "2 H* → H2*, with no saddle by assumption", "note": "Many starts of H2* fell apart as they relaxed on the learned potential PET-MAD, so the simulation lets it split and rejoin with no saddle, beside any path that has one. DFT didn't test that.", "reaction_energy_eV": {"rev-vdW-DF2": 0.68, "r²SCAN+rVV10": 0.75, "optB88-vdW": 0.67, "RPBE": 0.64}}, {"step": "H2* → H2(g)", "rev-vdW-DF2": [0.61, 0.61, 7.9, 9.0, 9.7], "r²SCAN+rVV10": [0.76, 0.76, 6.3, 7.6, 8.5], "optB88-vdW": [0.55, 0.55, 8.5, 9.5, 10.1], "RPBE": [0.41, 0.41, 10.0, 10.7, 11.1], "log10_prefactor": 14.3}, {"step": "Ru* → Ru(s)", "reaction_energy_eV": {"rev-vdW-DF2": -0.42, "r²SCAN+rVV10": -0.42, "optB88-vdW": -0.39, "RPBE": -0.36}}]}]}, "competing_reactions": {"fastest_steps_of_each_reactant_and_ligand": {"Ru(Me-amd)2(CO)2*": [{"step": "Ru(Me-amd)2(CO)2* → Ru(Me-amd)(CO)2* + Me-amd*", "values": "as above"}, {"step": "Ru(Me-amd)2(CO)2* → Ru(Me-amd)2(CO)* + CO*", "note": "Its top is the highest of several saddles.", "rev-vdW-DF2": [-1.06, 0.45, 8.1, 8.9, 9.5], "r²SCAN+rVV10": [-1.11, 0.54, 7.1, 8.1, 8.8], "optB88-vdW": [-1.07, 0.48, 7.8, 8.7, 9.3], "RPBE": [-1.18, 0.49, 7.6, 8.5, 9.2], "bonds_at_the_saddle": "Ru–C 3.23 Å", "log10_prefactor": 12.9}, {"step": "Ru(Me-amd)2(CO)2* → Ru(CH3NC(CH3)NCH2)(Me-amd)(CO)2* + H*", "note": "Its top is the highest of several saddles.", "rev-vdW-DF2": [-0.29, 0.73, 7.2, 8.3, 9.1], "r²SCAN+rVV10": [-0.34, 0.82, 6.3, 7.6, 8.5], "optB88-vdW": [-0.24, 0.87, 5.8, 7.1, 8.1], "RPBE": [-0.15, 0.93, 5.2, 6.6, 7.7], "bonds_at_the_saddle": "C–H 1.58 Å", "log10_prefactor": 14.8}, {"step": "Ru(Me-amd)2(CO)2* → Ru(Me-amd)2(CO)2(g)", "rev-vdW-DF2": [5.67, 5.67, -35.4, -24.9, -17.5], "r²SCAN+rVV10": [6.44, 6.44, -43.6, -31.6, -23.3], "optB88-vdW": [5.54, 5.54, -34.1, -23.8, -16.6], "RPBE": [1.88, 1.88, 4.9, 8.4, 10.8], "log10_prefactor": 25.0}], "Me-amd*": [{"step": "Me-amd* → CH3NC(CH3)NCH2* + H*", "values": "as above"}], "CO*": [{"step": "CO* → C* + O*", "rev-vdW-DF2": [-0.33, 0.89, 3.5, 5.1, 6.2], "r²SCAN+rVV10": [-0.4, 0.94, 3.0, 4.7, 5.9], "optB88-vdW": [-0.28, 0.9, 3.3, 5.0, 6.1], "RPBE": [-0.35, 0.93, 3.1, 4.8, 6.0], "bonds_at_the_saddle": "C–O 1.93 Å", "log10_prefactor": 13.0}, {"step": "CO* → CO(g)", "values": "as above"}]}, "the_precursor_alone": {"about": "One dose and purge of the precursor on the clean face at 400 °C, in rev-vdW-DF2's simulation.", "gases_given_off_less_taken_up_per_nm2": {"H2(g)": 35, "CO(g)": 20, "HCN(g)": 17, "CH3NC(CH3)NCH2(g)": 11, "Ru(Me-amd)2(CO)2(g)": -9.9, "N2(g)": 0.1, "CO2(g)": 0.014}, "left_on_each_nm2": {"C2*": 8.6}, "doubt": "For its gases to leave at 400 °C, the model's crowding has to weaken their binding: CH3NC(CH3)NCH2's by at least 1.1 eV. On a real face they may stay, or react in another way.", "one_of_its_routes": "Ru(Me-amd)2(CO)2(g) → Ru(s) + 2 CH3NC(CH3)NCH2(g) + 2 CO(g) + H2(g)", "steps": [{"step": "Ru(Me-amd)2(CO)2(g) → Ru(Me-amd)2(CO)2*", "values": "as above"}, {"step": "Ru(Me-amd)2(CO)2* → Ru(Me-amd)(CO)2* + Me-amd*", "values": "as above"}, {"step": "Ru(Me-amd)(CO)2* → Ru(Me-amd)(CO)* + CO*", "rev-vdW-DF2": [-0.17, 0.08, 12.0, 12.2, 12.3], "r²SCAN+rVV10": [-0.22, 0.09, 11.8, 12.0, 12.2], "optB88-vdW": [-0.1, 0.04, 12.4, 12.5, 12.6], "RPBE": [-0.2, 0.0, 13.0, 13.1, 13.1], "bonds_at_the_saddle": "Ru–C 2.26 Å", "log10_prefactor": 12.9}, {"step": "Ru(Me-amd)(CO)* → Ru(Me-amd)* + CO*", "rev-vdW-DF2": [-0.17, 0.15, 11.4, 11.6, 11.8], "r²SCAN+rVV10": [-0.23, 0.21, 10.7, 11.1, 11.4], "optB88-vdW": [-0.09, 0.1, 11.9, 12.1, 12.2], "RPBE": [0.1, 0.1, 11.6, 11.8, 12.0], "bonds_at_the_saddle": "Ru–C 2.36 Å", "log10_prefactor": 12.9}, {"step": "Ru(Me-amd)* → Ru* + Me-amd*", "note": "Its lowest proposed path had no saddle. Any further barrier is the height of a pose on that path over the lowest one.", "rev-vdW-DF2": [-0.16, 0.25, 11.0, 11.6, 12.0], "r²SCAN+rVV10": [-0.18, 0.3, 10.6, 11.2, 11.6], "optB88-vdW": [-0.17, 0.22, 11.4, 11.8, 12.2], "RPBE": [-0.17, 0.13, 12.4, 12.7, 12.9], "log10_prefactor": 13.8}, {"step": "Me-amd* → CH3NC(CH3)NCH2* + H*", "times": "2", "values": "as above"}, {"step": "CH3NC(CH3)NCH2* → CH3NC(CH3)NCH2(g)", "times": "2", "values": "as above"}, {"step": "CO* → CO(g)", "times": "2", "values": "as above"}, {"step": "2 H* → H2*, with no saddle by assumption", "values": "as above"}, {"step": "H2* → H2(g)", "values": "as above"}, {"step": "Ru* → Ru(s)", "values": "as above"}]}, "by_thermodynamics": {"about": "Each reactant's most favourable overall reaction by itself or with the film, whatever its rate, among the calculated solids and this network's gases, by rev-vdW-DF2's free energy at 300 °C.", "Ru(Me-amd)2(CO)2": {"reaction": "Ru(Me-amd)2(CO)2(g) → Ru(s) + 9/2 C(s) + CO2(g) + 2 N2(g) + 9/2 CH4(g)", "electronic energy, and free energy at 200, 300 and 400 °C with each gas at 1 bar, in eV": {"rev-vdW-DF2": [-3.36, -7.7, -8.5, -9.28], "r²SCAN+rVV10": [-3.4, -7.74, -8.54, -9.33], "optB88-vdW": [-3.38, -7.72, -8.52, -9.3], "RPBE": [-4.24, -8.58, -9.38, -10.17]}, "agreement": "The functionals agree on the sign at 300 °C, where they differ by up to 0.88 eV, or 10% of its mean size."}, "SiH4": {"reaction": "Ru(s) + SiH4(g) → RuSi(s) + 2 H2(g)", "electronic energy, and free energy at 200, 300 and 400 °C with each gas at 1 bar, in eV": {"rev-vdW-DF2": [-1.39, -1.91, -2.01, -2.11], "r²SCAN+rVV10": [-1.5, -2.02, -2.12, -2.22], "optB88-vdW": [-1.15, -1.67, -1.76, -1.87], "RPBE": [-1.21, -1.73, -1.83, -1.93]}, "agreement": "The functionals agree on the sign at 300 °C, where they differ by up to 0.36 eV, or 19% of its mean size."}}, "decomposition_in_the_gas": {"method": "Single points in Gaussian bases in our DFT code, on PBE0-D3(BJ) structures, for the single steps that a search with the learned potential OrbMol-v2 found likeliest. Saddles have transition-state theory's rates, and bonds that break without one a ceiling, from rejoining at every collision. The rates are for 10 Pa of the vapour in 100 Pa of N2, and are forward ones alone, so less is lost where the products rejoin. Surfaces, chains and routes of several steps aren't counted, and can be far faster. Against 5 measured rates of silanes' and aluminium alkyls' eliminations at high pressure, the rates were off by a mean factor of 18.1 in ωB97M-V, 19.8 in PBE0-D3(BJ) and 86.0 in r²SCAN-D4. As free-energy barriers, in ωB97M-V, 8 differences between them of over 0.2 eV (0.68 on average) were 29% off, and 100% had the right sign. So ωB97M-V missed our pass mark (tenfold, with differences under 50% off and 85% right in sign). No transition metal's rate was checked, nor the slowing at low pressure. These rates aren't in the simulation.", "Ru(Me-amd)2(CO)2": {"fastest_at_400_°C": "Ru(Me-amd)2(CO)2 → Ru(Me-amd)2(CO) + CO", "log10 of a ceiling on the calculated channels' forward rate per second at 200, 300 and 400 °C": {"ωB97M-V": [0.5, 3.6, 5.7], "PBE0-D3(BJ)": [-1.7, 1.6, 4.0], "r²SCAN-D4": [-1.7, 2.1, 3.8], "ωB97M(2)": [-1.5, 2.0, 4.4], "CCSD(T)": [-0.5, 2.7, 5.0]}}, "SiH4": {"fastest_at_400_°C": "SiH4 → SiH2 + H2", "doubts": ["This molecule is one of the check's. At 837 °C and high pressure, ωB97M-V's rate for single molecules is 7.4 times too slow."], "log10 of the calculated channels' forward rate per second at 200, 300 and 400 °C": {"ωB97M-V": [-13.9, -9.4, -6.3], "PBE0-D3(BJ)": [-14.8, -10.2, -6.9], "r²SCAN-D4": [-15.2, -10.5, -7.2], "ωB97M(2)": [-14.9, -10.2, -7.0], "CCSD(T)": [-14.4, -9.8, -6.7]}}}}, "simulated_growth": {"about": "Simulated every 25 °C. Growth is the metal's atoms a nm² in the last cycle, and counts from 0.15. It's unlimited, as in chemical vapour deposition, if it's over 30 or if a dose of the precursor by itself still deposits over a quarter as much after 200 to 1,900 s of it, on the shared steps, which lack any traps or routes that this cycle's add. That deposit may then still be changing, by tenfold or more. What one reactant deposits otherwise is named at about that share, and etching is a net loss of the metal. Such rates assume an endless supply of gas. Self-limited growth needn't be saturated, since the cycle may clear the residues that stop a reactant by itself. A window is where growth is self-limited, the metal's share of the deposit is within 9 at.% of the film's, the precursor doesn't go on depositing with its residues, and no foreign solid is named. One is named only if it's favoured at the end of every dose (in unlimited growth, of the precursor's), among the elements and the incomplete set of compounds, nearly all binary, that were calculated. The face also has to hold over one atom a nm² of each of its foreign elements, even if only in whole ligands, so a solid may be favoured within a window too. Of several, the one that gains most for each of its atoms is named, though another may be more stable. Where the cycles swing, and no solid passes that test in all of them, one that passes it in over half of them is named. All four functionals put every checked deposition from a halide, a carbonyl or RuO4 too far uphill, by about half of its enthalpy's mean size, so a lack of growth, or etching, may be false even where they agree.", "doubt": "In the model all sites are alike, and each fragment and top has the best place that was found, so on this face every site can act as the step's edge, and the terraces have no paths of their own. As the precursor lands, a ligand already lets go of much of its hold on the metal, so its binding includes that, and its first barriers aren't those of the whole molecule. Whether a search finds such a form is partly chance, and can make similar precursors' binding differ by over 2 eV. The precursor's carbon has no sink in the model's main runs, so any that stays shuts the face, and limits the growth by assumption. A lack of deposition by the precursor alone, or a window's upper end, is therefore no sign that it's stable. In the other limit, if its carbon can also become graphite with no barrier, which may be too easy, the precursor alone first goes on depositing at 125 °C in rev-vdW-DF2. Only bare C atoms and chains become graphite, so any other fragments can jam the face, and delay that by over 100 K. Growth counts as self-limited at 100 to 125 °C in optB88-vdW; 300 to 325 °C in RPBE, though it's unlimited at a lower temperature. Only thresholds tell the two apart, so it may still rise in step with the dose. At 100 to 125 °C in optB88-vdW the cycles don't settle, but swing, and their mean is given. Such swings need the model's uniform layer, and may not be real. Near or below the simulated amounts of Si*, DFT's layers rebuild the face or react, so their saturation is unsure, and a real face may go on reacting.", "rev-vdW-DF2": {"outcomes": {"50 to 100 °C": "no growth of Ru, with solid Si3N4 favoured", "125 °C": "unlimited growth, with solid Si3N4 favoured", "150 to 650 °C": "no growth of Ru, with solid Ru2Si3 favoured"}, "°C": [100, 150, 200, 250, 300, 350, 400], "Ru in a cycle": [0.14, 0.058, 0, 0.0061, 0.012, 0.015, 0.027], "Ru from the precursor alone, with no sink for its carbon": [0.029, 0.012, 0.0051, 0.007, 0.012, 0.015, 0.028], "Ru from the precursor alone, if its residues can form solids, and its carbon graphite, with no barrier": [0.067, 5.2, 15, 44, 110, 280, 640], "still_changing_in_the_last_cycle": "100 to 150 and 375 to 650 °C", "earlier_cycles_that_did_grow_where_the_last_doesn't,_if_ten_or_more": {"50 °C": 19, "100 °C": 88, "150 °C": 75, "175 °C": 34, "200 °C": 19, "225 °C": 11, "375 °C": 12, "400 °C": 13}, "C left in broken ligands by its first dose": [10, 11, 12, 16, 17, 17, 17], "at_100_°C_where_the_cycles_give_no_growth": {"left_on_each_nm2": {"Si*": 15, "CHCNC*": 3.1, "H*": 3.1, "CN*": 0.99}, "most_limiting_step": "CH3NC(CH3)NCH2* → CH3NC(CH3)NCH2(g), in the dose and purge of Ru(Me-amd)2(CO)2. Its barrier on the bare face is 3.74 eV. Made ten times faster both ways, it raises the growth a few cycles later from 0.13 to 0.75, the most of 15 tried that pile up no residue. Over the last 20 of 200 more cycles the mean growth is 0.61 with that haste, and 0.082 without."}}, "r²SCAN+rVV10": {"outcomes": {"50 to 150 °C": "no growth of Ru, with solid Si3N4 favoured", "175 to 650 °C": "no growth of Ru, with solid Ru2Si3 favoured"}, "°C": [100, 150, 200, 250, 300, 350, 400], "Ru in a cycle": [0.0086, 0.062, 0, 0, 0, 0, 0], "Ru from the precursor alone, with no sink for its carbon": [0, 0.027, 0.0097, 0, 0, 0, 0], "Ru from the precursor alone, if its residues can form solids, and its carbon graphite, with no barrier": [0, 0.17, 13, 38, 130, 350, 860], "still_changing_in_the_last_cycle": "150 to 175 °C", "earlier_cycles_that_did_grow_where_the_last_doesn't,_if_ten_or_more": {"175 °C": 40, "200 °C": 21, "225 °C": 11}, "C left in broken ligands by its first dose": [10, 11, 12, 17, 18, 18, 18], "at_400_°C_where_the_cycles_give_no_growth": {"left_on_each_nm2": {"Si*": 18, "C2*": 8.9}, "most_limiting_step": "Ru(Me-amd)2(CO)2* → Ru(Me-amd)(CO)2* + Me-amd*, in the dose and purge of Ru(Me-amd)2(CO)2. Its barrier on the bare face is 0.12 eV. Made ten times faster both ways, it raises the growth a few cycles later from 0.0036 to 0.021, the most of 15 tried that pile up no residue. Over the last 20 of 200 more cycles the mean growth is 0.0034 with that haste, and 0.0015 without."}}, "optB88-vdW": {"outcomes": {"50 °C": "unlimited growth, with solid SiO2 favoured", "75 °C": "no growth of Ru, with solid Si3N4 favoured", "100 °C": "self-limited growth, with solid Si3N4 favoured", "125 °C": "self-limited growth, with solid Ru2Si3 favoured", "150 to 175 °C": "no growth of Ru, with solid SiC favoured", "200 to 650 °C": "no growth of Ru, with solid Ru2Si3 favoured"}, "°C": [100, 150, 200, 250, 300, 350, 400], "Ru in a cycle": [0.6, 0.012, 0.016, 0.035, 0.037, 0.035, 0.082], "Ru from the precursor alone, with no sink for its carbon": [0, 0, 0.017, 0.017, 0.023, 0.023, 0.029], "Ru from the precursor alone, if its residues can form solids, and its carbon graphite, with no barrier": [0, 0, 110, 700, 3100, 8400, 18000], "still_changing_in_the_last_cycle": "50 to 75 and 225 to 650 °C", "earlier_cycles_that_did_grow_where_the_last_doesn't,_if_ten_or_more": {"75 °C": 80, "150 °C": 22, "175 °C": 14, "200 °C": 11, "225 °C": 13, "250 °C": 12, "275 °C": 11, "300 °C": 10, "325 °C": 12, "350 °C": 21, "375 °C": 38, "400 °C": 40}, "where_the_layer_swings_from_cycle_to_cycle_so_that_the_last_ones'_mean_is_given": "100 to 125 °C", "C left in broken ligands by its first dose": [10, 14, 17, 18, 18, 17, 17]}, "RPBE": {"outcomes": {"50 to 75 °C": "no growth of Ru, with solid RuSi favoured", "100 °C": "no growth of Ru, with solid Ru2Si3 favoured", "125 to 150 °C": "unlimited growth, with solid Ru2Si3 favoured", "175 °C": "unlimited growth, with solid Si3N4 favoured", "200 to 275 °C": "unlimited growth, with solid Ru2Si3 favoured", "300 to 325 °C": "self-limited growth, with solid Ru2Si3 favoured", "350 to 425 °C": "unlimited growth, with solid Ru2Si3 favoured", "450 to 650 °C": "no growth of Ru, with solid Ru2Si3 favoured"}, "°C": [100, 150, 200, 250, 300, 350, 400], "Ru in a cycle": [0.062, 0.32, 2.6, 5.4, 0.79, 0.47, 0.28], "Ru from the precursor alone, with no sink for its carbon": [0.059, 0.75, 1.9, 1.9, 0.2, 0.12, 0.086], "Ru from the precursor alone, if its residues can form solids, and its carbon graphite, with no barrier": [0.06, 1.4, 5.0, 21, 9.0, 0.61, 0.086], "still_changing_in_the_last_cycle": "150 to 200 and 250 to 650 °C", "C left in broken ligands by its first dose": [12, 11, 3.8, 3.9, 4.1, 4.6, 6.7], "at_100_°C_where_the_cycles_give_no_growth": {"left_on_each_nm2": {"Si*": 14, "Ru(CH3NC(CH3)NCH2)*": 2.9, "CN*": 0.055, "H*": 0.055}, "most_limiting_step": "Ru(CH3NC(CH3)NCH2)* → Ru* + CH3NC(CH3)NCH2*, in the dose and purge of Ru(Me-amd)2(CO)2. Its barrier on the bare face is 1.08 eV. Made ten times faster both ways, it raises the growth a few cycles later from 0.062 to 0.33, the most of 10 tried that pile up no residue. Over the last 20 of 200 more cycles the mean growth is 0.32 with that haste, and 0.064 without. It makes a bare adatom, which real growth may not need."}}, "rev-vdW-DF2, if every adsorbate crowds every other": {"50 °C": "no growth of Ru, with solid C favoured", "75 °C": "no growth of Ru, with solid RuSi favoured", "100 °C": "no growth of Ru, with solid Ru2Si3 favoured", "125 °C": "no growth of Ru, with solid C favoured", "150 °C": "no growth of Ru, with solid Si3N4 favoured", "175 °C": "no growth of Ru, with solid C favoured", "200 to 650 °C": "no growth of Ru, with solid Ru2Si3 favoured"}}, "one_simulated_cycle": {"about": "Cycle 100 of rev-vdW-DF2's simulation at 125 °C, on each nm². Only the largest amounts are given.", "doses": [{"dose": "Ru(Me-amd)2(CO)2", "gases_given_off_less_taken_up": {"CO(g)": 0.66, "CH3NC(CH3)NCH2(g)": 0.63, "Ru(Me-amd)2(CO)2(g)": -0.33, "H2(g)": 0.16, "HCN(g)": 0.039}, "left_after_its_purge": {"Si*": 15, "C2*": 6.5, "H*": 2.3, "CN*": 0.82, "CHCNC*": 0.61}}, {"dose": "SiH4", "gases_given_off_less_taken_up": {"H2(g)": 0.24, "HCN(g)": 0.02}, "left_after_its_purge": {"Si*": 15, "C2*": 6.5, "H*": 1.8, "CN*": 0.82, "CHCNC*": 0.6}}], "atoms_still_piling_up_in_each_cycle": {"C": 0.025}}, "simulated_window_up_to_400_°C": {"rev-vdW-DF2": "none", "r²SCAN+rVV10": "none", "optB88-vdW": "none", "RPBE": "none", "agreement": "No functional has one.", "rev-vdW-DF2, if every adsorbate crowds every other": "none", "self-limited growth, without the window's other conditions": {"rev-vdW-DF2": "none", "r²SCAN+rVV10": "none", "optB88-vdW": "100 to 125 °C", "RPBE": "300 to 325 °C"}}}